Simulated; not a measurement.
{"formula": "Ba8IrAu2", "space_group": "C2/m", "property": "electric field gradients and quadrupole couplings", "method": {"name": "r²SCAN", "program": "dft", "known_error": "These runs use's own PAW data, which differ from the ground state's."}, "notes": ["The gradients are for atoms at rest. Vzz is the tensor's principal value of largest size. A coupling is the size of eQVzz/h, for the isotope's tabulated quadrupole moment Q (Stone, IAEA, INDC(NDS)-0833, 2021). A site's number counts its element's sites in the structure's order.", "Spin–orbit coupling is left out, which can move the gradients at and beside Ir and Au. In our tests it moved some heavy elements' by next to nothing, and Bi's in Bi₂Se₃ by over half."], "caution": "Some of these results are doubtful; see the notes after them.", "structure": {"cell": {"a": 15.807, "b": 9.345, "c": 7.89, "beta": 109}, "sites": [["Ba", "4i", 0.121, 0, 0.7692], ["Ba", "4i", 0.3751, 0, 0.2609], ["Ba", "8j", 0.1213, 0.2278, 0.2467], ["Ir", "2a", 0, 0, 0], ["Au", "4i", 0.258, 0, 0.5247]], "relaxed_in": "r²SCAN", "starting_structure": "a calculated one from the Alexandria database"}, "values": {"sites": {"Ba1": {"Vzz_1e21_V_per_m2": -7.4, "asymmetry": 0.13, "isotope": "137Ba", "quadrupole_coupling_size_MHz": 42.2, "highest_NQR_line_MHz": 21.2}, "Ba2": {"Vzz_1e21_V_per_m2": -3.19, "asymmetry": 0.34, "isotope": "137Ba", "quadrupole_coupling_size_MHz": 18.2, "highest_NQR_line_MHz": 9.26}, "Ba3": {"Vzz_1e21_V_per_m2": -6.75, "asymmetry": 0.65, "isotope": "137Ba", "quadrupole_coupling_size_MHz": 38.5, "highest_NQR_line_MHz": 20.6}, "Ir": {"Vzz_1e21_V_per_m2": -2.41, "asymmetry": 0.57, "isotope": "191Ir", "quadrupole_coupling_size_MHz": 47.5, "highest_NQR_line_MHz": 25.0}, "Au": {"Vzz_1e21_V_per_m2": 2.96, "asymmetry": 0.27, "Vzz_axis": "towards a neighbouring Ba", "isotope": "197Au", "quadrupole_coupling_size_MHz": 39.1, "highest_NQR_line_MHz": 19.8}}}, "ground_state": {"method": "r²SCAN", "program": "dft", "energy_above_hull_meV_per_atom": null, "magnetic_order": "none", "kind_of_order_is_decided_in_this_method": false}, "notes_on_the_results": {"notes": ["By Löwdin's projections in the DFT code, Au's d orbitals hold 9.71 electrons, and dxy + dx²−y² − (dxz + dyz)/2 − dz² is +0.02, with z along the axis of Vzz. These counts move charge from anions to cations, so they compare only between sites with like neighbours, and to about 0.03 electron. A positive imbalance makes Vzz more positive, but uneven p orbitals, which aren't counted, often outweigh it.", "The gradient at Au is less sure than the known error says. Those of linear gold(I) were 11 to 38% too small, and those of square-planar gold(III) up to 1.9 mm/s off, most of all where the measured one is near zero.", "The gradient at Ir is less sure than the known error says.", "At Ba1, Ba2, Ba3 and Ir, a coarser mesh of k-points may change the gradient by up to a quarter, or by 0.04 × 10²¹ V/m² where it is small.", "The remaining notes are on the crystal's structure and ground state.", "Started from a learned potential's guess instead, DFT relaxes the crystal into another form, with space group C2/m and 47.92 Å³ per atom, which is 4 meV per atom lower.", "We don't give the energy above the hull, which is in doubt."]}, "run_times": {"this_property": ["r²SCAN single point with electric field gradients (11 atoms, 384 k-points): 2.7 min on 4 vCPUs (Intel Xeon).", "r²SCAN single point with electric field gradients on a coarser k-mesh as a check (11 atoms, 168 k-points): 3.2 min on 4 vCPUs (Intel Xeon).", "r²SCAN single point (11 atoms, 168 k-points): 23 s on 16 vCPUs (AMD EPYC).", "Together these used 30 vCPU-minutes."]}}